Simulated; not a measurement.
{"property": "XPS core-level shifts at a defect", "host": "α-quartz SiO₂", "formula": "SiO2", "space_group": "P3_221", "defect": "Hf on a site of Si next to S on a site of O", "symbol": "Hf_Si–S_O(0)", "charge": 0, "series": ["Core-level shifts of Hf in α-quartz SiO₂", "Core-level shifts of S in α-quartz SiO₂", "Core-level shifts of the host's atoms around a guest on a site of Si next to S on a site of O in α-quartz SiO₂"], "method": "Every value is calculated by DFT, and not measured, in the plane-wave PAW program VASP 6.6.1. The cell has 144 sites, on a lattice from r²SCAN in our DFT code, with one mean-value k-point, a cutoff of 410 eV and the PAW files Hf_sv_GW, O, S_GW and Si_GW. The start is the lowest state of this charge in an earlier search of many sites, shapes and spins, in r²SCAN and HSE06. Its relaxation is in the meta-GGA r²SCAN, as a closed shell. That state's bonds, charges and core levels are used to choose at most three atoms, within 5.5 Å of the defect. On that structure, r²SCAN, the screened hybrid HSE06 and the GGA PBEsol give each one's binding energy as the difference of two total energies (ΔSCF), without and with a whole core hole. Its electron leaves the cell, the valence electrons relax, and the atoms and the other core electrons are held. The hole has no spin, and there is no spin–orbit coupling. Such an energy holds a constant of the PAW file, so only its shift is given, from a reference in the same supercell. Our own code aligns each cell with the perfect one by its far atoms' core levels, and takes out the potential of a charged defect's images, as Kumagai and Oba's point charges (Phys. Rev. B 89, 195205) in the crystal's calculated static permittivity. Bader charges are from critic2, with the smooth valence density summed in the whole density's basins, so they can differ from all-electron ones. The warm-ups start from neutral atoms' density, which in a charged cell draws a harmless warning from VASP's mixer (BRMIX).", "definitions": "A positive shift is to a higher binding energy. It's that between two peaks of one sample, with one Fermi level, in the limit of few defects. A defect that moves the Fermi level also moves all the peaks together, which isn't counted. A charged defect's own potential is counted, with no screening by free carriers or by a nearby defect of the other sign. The initial-state part is from the Kohn–Sham core level in the ground state, and the screening part is the rest, which is negative where the electrons screen the hole better than at the reference. The final state is the one that an SCF with a closed shell reached, and there are no satellites, widths or intensities. Few atoms lie beside a dilute defect, so a shift doesn't show that its peak could be seen. A small v is a vacancy.", "lab_check": "This method missed its lab check, whose mark was a mean miss of 25%. On 36 shifts of a host's atom with one or two known bonds changed, r²SCAN's mean miss was 0.63 eV, or 56% of the measured shifts' mean size (59% in HSE06 and 52% in PBEsol). Of the 34 that were measured at 0.3 eV or more, it gave 33 the right sign and 1 almost no shift, but it gave the smaller shift of Si–H in silicon the wrong sign. All are lines of O, C, Si, Ge or As, so no metal's line was checked, and none was measured at a lone defect in a bulk crystal. They are of the same bond at a surface, at an interface or in a film, where its strain, screening and charge differ. Our shift was too large in 13 of the 14 where our defect was charged (mostly O–H), and too small in 15 of the 22 where it was neutral. On 6 shifts between two forms of a guest, mostly in heavily doped or implanted samples, r²SCAN's mean miss was 2.55 eV (89%), with every sign right. Most of that miss is from two shifts in SiO₂ between forms of opposite charge, which it made about 2.5 times too large.", "known_error": "In our tests in r²SCAN, a cell about twice as large moved 35 shifts at 16 charged defects by a mean 0.02 eV (1.5% of their mean size) and at most 0.08, and 12 shifts at 6 neutral ones by a mean 0.04 eV (6%) and at most 0.15, at a deep defect in silicon. A cutoff of 600 eV with harder PAW files for the light elements moved 20 shifts by a mean 0.01 eV (0.7%). Like atoms' core levels in the perfect cells differ by up to 0.04 eV, and mostly by under 0.01, so a shift of under 0.1 eV means little. Searching 61 defects again, with three times the random moves, found a lower state at 7 of their 183 stable charges (4%).", "notes": ["In our tests on a few gas molecules, this PAW file for Hf, with its frozen core, made Hf 4f shifts from the HfO₂ molecule's line about 0.3 eV (19%) larger than all-electron ΔSCF's in PySCF.", "In our tests on a few gas molecules, the frozen core of this PAW file for S made S 2p shifts about 6% larger than all-electron ΔSCF's in PySCF."], "lines": [{"line": "Hf 4f", "atom": "Hf1", "which": "the defect's own Hf", "neighbours_in_r²SCAN": "3 O at 1.92 Å and 1 S at 2.37 Å", "Bader_charge_in_r²SCAN_e": 2.47, "against": "the line of Hf_Si(0) in the same crystal", "shift_eV": {"r²SCAN": -0.18, "HSE06": -0.17, "PBEsol": -0.18}, "agreement_between_methods": "The three methods agree on the sign. They span 0.01 eV, or 6% of their mean size.", "parts_in_r²SCAN_eV": {"initial_state": 0.15, "screening": -0.33}, "alignment_and_images_included_in_r²SCAN_eV": 0.08, "reference_sites_in_r²SCAN": [{"neighbours": "4 O at 1.92 to 1.93 Å", "Bader_charge_e": 2.58}]}, {"line": "S 2p", "atom": "S2", "which": "the defect's own S", "neighbours_in_r²SCAN": "1 Si at 2.05 Å and 1 Hf at 2.37 Å", "Bader_charge_in_r²SCAN_e": -1.23, "against": "the line of S_O(0) in the same crystal", "shift_eV": {"r²SCAN": -0.5, "HSE06": -0.49, "PBEsol": -0.46}, "agreement_between_methods": "The three methods agree on the sign. They span 0.04 eV, or 8% of their mean size.", "parts_in_r²SCAN_eV": {"initial_state": -0.28, "screening": -0.22}, "alignment_and_images_included_in_r²SCAN_eV": 0.06, "reference_sites_in_r²SCAN": [{"neighbours": "2 Si at 2.07 to 2.08 Å", "Bader_charge_e": -1.39}]}, {"line": "O 1s", "atom": "O5", "which": "the O whose bonds the defect changes most, or one of several such, which is on or near a site of its own, 1.9 Å from the nearest part of the defect", "neighbours_in_r²SCAN": "1 Si at 1.60 Å and 1 Hf at 1.92 Å", "Bader_charge_in_r²SCAN_e": -1.43, "against": "the line of O in the perfect crystal", "shift_eV": {"r²SCAN": -0.99, "HSE06": -0.97, "PBEsol": -0.94}, "agreement_between_methods": "The three methods agree on the sign. They span 0.05 eV, or 5% of their mean size.", "parts_in_r²SCAN_eV": {"initial_state": -0.34, "screening": -0.65}, "alignment_and_images_included_in_r²SCAN_eV": 0.13, "reference_sites_in_r²SCAN": [{"neighbours": "2 Si at 1.61 to 1.62 Å", "Bader_charge_e": -1.62}]}], "structure_in_r²SCAN": {"shape": "One Hf lies 0.42 Å from a 4-fold site of Si, with 3 O at 1.92 Å and 1 S at 2.37 Å. One S lies 0.62 Å from a 2-fold site of O, with 1 Si at 2.05 Å and 1 Hf at 2.37 Å. Those two atoms are 2.37 Å apart.", "largest_force_eV_per_Å": 0.03, "triplet_above_the_closed_shell_at_this_structure_and_k_point_eV": 5.08, "nearest_and_most_shifted_atoms": {"columns": "atom, x, y and z (Å from the defect's middle), Bader charge (e), and initial-state shift (eV; Hf 4f, O 1s, S 2p and Si 2p) from its own site in the perfect crystal, or for one of the defect's own atoms from its reference", "rows": ["Hf1 -0.853 0.164 -0.805 +2.47 +0.15", "S2 0.853 -0.164 0.805 -1.23 -0.28", "O3 -1.799 1.557 0.109 -1.44 -0.35", "O4 -1.850 -1.395 -1.319 -1.43 -0.28", "O5 0.306 0.755 -2.218 -1.43 -0.34", "Si6 1.067 -2.156 1.256 +3.12 -0.14", "O7 2.565 -2.251 1.829 -1.62 -0.14", "O8 -0.006 -2.630 2.366 -1.61 -0.01", "O9 0.464 0.805 3.686 -1.62 -0.15", "O10 -2.393 1.811 -2.887 -1.62 +0.38", "O11 0.962 -3.136 -0.026 -1.62 -0.03", "O12 2.442 1.970 2.382 -1.62 -0.06", "O13 3.580 1.241 0.073 -1.62 -0.04", "O14 -0.027 2.694 1.812 -1.62 +0.00", "Si15 0.959 2.170 2.992 +3.23 -0.01", "Si16 -1.606 -2.441 -2.521 +3.22 -0.16", "Si17 0.953 2.177 -2.577 +3.22 -0.22", "Si18 -1.560 2.599 1.313 +3.22 -0.24", "Si19 -3.900 2.090 -2.312 +3.23 +0.21"]}, "references": {"Hf_Si(0)": "One Hf lies on a 4-fold site of Si, with 4 O at 1.92 to 1.93 Å.", "S_O(0)": "One S lies 0.62 Å from a 2-fold site of O, with 2 Si at 2.07 to 2.08 Å."}, "primitive_cell_Å": ["4.9192 0.0000 0.0000", "-2.4596 4.2602 0.0000", "0.0000 0.0000 5.4160"], "supercell_matrix": [[-2, 1, 0], [-2, -3, 0], [2, 1, 2]], "nearest_image_Å": 13}, "run_times": ["r²SCAN relaxation in VASP, with core levels and a triplet's single point, 2 runs (144 atoms): 1,171 to 1,384 s each on 16 vCPUs (AMD EPYC).", "r²SCAN relaxation of the perfect cell in VASP, with core levels and Bader charges (144 atoms): 271 s on 16 vCPUs (Intel Xeon).", "r²SCAN relaxation in VASP, with core levels, a triplet's single point and Bader charges (144 atoms): 820 s on 16 vCPUs (AMD EPYC).", "r²SCAN single point in VASP, and its Bader charges in critic2, 4 runs (144 atoms): 152 to 223 s each on 16 vCPUs (AMD EPYC).", "r²SCAN single points without a core hole and with each, in VASP, from a semilocal warm-up, 4 runs (144 atoms): 248 to 659 s each on 16 vCPUs (AMD EPYC).", "HSE06 single point without a core hole, in VASP, from a semilocal warm-up, 4 runs (144 atoms): 541 to 708 s each on 16 vCPUs (AMD EPYC, Intel Xeon).", "HSE06 single point with a core hole, in VASP, from a semilocal warm-up, 6 runs (144 atoms): 463 to 1,055 s each on 16 vCPUs (AMD EPYC, Intel Xeon).", "PBEsol single points without a core hole and with each, in VASP, from a semilocal warm-up, 4 runs (144 atoms): 157 to 494 s each on 16 vCPUs (AMD EPYC).", "PBEsol single point without a core hole, in VASP, from a semilocal warm-up (144 atoms): 74 s on 16 vCPUs (Intel Xeon)."]}